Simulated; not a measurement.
{"formula": "Sn3Se2S2", "space_group": "C2/m", "property": "band gap", "method": {"name": "HSE06, without phonons or spin–orbit coupling, but for the values that name the coupling", "program": "dft", "known_error": "In our tests on 27 semiconductors to which it gave under 1 eV, HSE06 missed the measured gap by 0.2 eV on average."}, "notes": ["HSE06's band edges were sought on its k-mesh, at points where the ground state's bands lie at or near their edges, and where its own levels pointed to a narrower gap. So a place that symmetry doesn't fix is usually taken from those bands, and is only rough.", "The change that spin–orbit coupling makes to the gap is from HSE06 made self-consistent with it.", "Coordinates of k are in the reciprocal axes of the conventional cell."], "caution": "The crystal's structure or ground state is in some doubt; see the notes after the results.", "structure": {"cell": {"a": 15.03, "b": 3.884, "c": 6.374, "beta": 105.11}, "sites": [["Sn", "2a", 0, 0, 0], ["Sn", "4i", 0.2492, 0, 0.2623], ["Se", "4i", 0.4203, 0, 0.72], ["S", "4i", 0.1522, 0, 0.8501]], "relaxed_in": "r²SCAN+rVV10", "starting_structure": "a calculated one from the Alexandria database"}, "values": {"band_gap_eV": 0.7, "gap_type": "indirect, but nearly direct", "valence_top_at": "near k = (0.44, 0.07, −0.48)", "conduction_bottom_at": "zone-boundary point k = (1, 0, −0.5)", "least_direct_gap_eV": 0.71, "least_direct_gap_at": "near k = (0.75, 0, −0.5)", "band_gap_with_spin_orbit_eV": 0.69, "least_direct_gap_with_spin_orbit_eV": 0.71}, "ground_state": {"method": "r²SCAN+rVV10", "program": "dft", "energy_above_hull_meV_per_atom": 70, "band_gap_eV": 0.41, "band_gap_with_spin_orbit_eV": 0.41, "magnetic_order": "none"}, "notes_on_the_results": {"notes": ["At their nearest, the two edges' k-points lie 0.26 Å⁻¹ apart.", "The remaining notes are on the crystal's structure and ground state.", "The crystal's relaxation moved far from the starting structure.", "Another structure of this formula, one from Alexandria in space group C2/m too but with its atoms arranged differently, lies 26 meV per atom below the crystal."]}, "run_times": {"this_property": ["HSE06 single point with band energies, 2 runs (7 atoms): 12 s (30 k-points, bands at 4 k-points) and 26 s (135 k-points, bands at 11 k-points) on 16 vCPUs (AMD EPYC).", "HSE06+SOC single point with band energies (7 atoms, 30 k-points, bands at 4 k-points): 78 s on 16 vCPUs (AMD EPYC).", "Together these used 31 vCPU-minutes."]}}